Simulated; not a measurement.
{"formula": "FrMgFeF6", "space_group": "Imma", "property": "effective masses", "method": {"name": "r²SCAN+U without spin–orbit coupling or phonons, as the bare bands' conductivity masses, averaged over each edge's carriers at 300 K", "program": "The DFT code and BoltzTraP2 26.3.1"}, "notes": ["A carrier's mass is the harmonic mean over directions.", "The distance to the next band is the least at one k-point, among the states within 0.1 eV of the edge.", "The moments are held in their order, which a real crystal may have lost at 300 K. Another order, even of nearly the same energy, can halve or double a heavy mass.", "Values are capped at 50 mₑ. A heavier mass is only rough, and the interpolation's noise can make it far too light.", "These masses can depend strongly on the U, and with the same U two codes differed by a quarter in one of our tests. Real carriers in such a crystal may hop as small polarons, which are left out.", "Coordinates of k are in the reciprocal axes of the conventional cell.", "The remaining notes are on the crystal's structure and ground state.", "Nearly all the compounds of Fr from which the hull is built are copies of like elements' compounds, so a missing competing phase is likelier than usual.", "In our tests on five chlorides and bromides, the gap in r²SCAN with a U was up to 1.5 eV too narrow. We have tested no fluoride, whose gap may be several eV too narrow.", "r²SCAN+U can choose the wrong magnetic order, or give one to a crystal that really has none."], "caution": "Some of these results are doubtful; see the notes after them.", "values": {"electron_mass_mₑ": "over 50", "electron_masses_by_direction_mₑ": {"along b": "over 50", "along a": "over 50", "along c": "over 50"}, "electron_density_of_states_mass_mₑ": 49, "effective_density_of_conduction_states_at_300_K_per_cm3": 8.6e+21, "conduction_bottom_at": "zone-boundary point k = (0, 0.5, 0.5)", "distance_to_the_next_conduction_band_of_its_spin_eV": 0.01, "hole_mass_mₑ": 23, "hole_masses_by_direction_mₑ": {"along a": 8.2, "along c": "over 50", "along b": "over 50"}, "hole_density_of_states_mass_mₑ": 19, "effective_density_of_valence_states_at_300_K_per_cm3": 2.1e+21, "valence_top_at": "zone-boundary point k = (0.5, 0.5, 0)", "distance_to_the_next_valence_band_of_its_spin_eV": 0.32}, "structure": {"cell": {"a": 7.296, "b": 7.405, "c": 10.393}, "sites": [["Fr", "4e", 0, 0.25, 0.615], ["Mg", "4c", 0.25, 0.25, 0.25], ["Fe", "4a", 0, 0, 0], ["F", "4e", 0, 0.25, 0.3149], ["F", "4e", 0, 0.25, 0.9345], ["F", "16j", 0.1885, 0.0572, 0.1221]], "relaxed_in": "r²SCAN+U (U = 2.5 eV on Fe)", "starting_structure": "a guess, made by putting other elements into another crystal's structure, with its cell estimated from like compounds, by learned potentials and a fit to DFT's volumes"}, "ground_state": {"method": "r²SCAN+U", "program": "dft", "energy_above_hull_meV_per_atom": 0, "magnetic_order": "antiferromagnetic"}, "notes_on_the_results": {"notes": ["The conduction band comes within 0.02 eV of its bottom at the zone-boundary point k = (0.5, 0.5, 0) too.", "Electrons, whose edge lies at the zone-boundary point k = (0, 0.5, 0.5): 160 mₑ along b, 3200 along a and 9100 along c, with a harmonic mean of 450. Their band comes within 0.02 eV of that edge at the zone-boundary point k = (0.5, 0.5, 0), where the gap counts as direct. Their density-of-states mass, with all bands and valleys, is 49.0 mₑ. At the edge's own wavevector, the next band of its spin lies 0.02 eV higher. Among the states within 0.1 eV of the edge, that vertical distance falls to about 0.01 eV.", "Holes, whose edge lies at the zone-boundary point k = (0.5, 0.5, 0): 8.19 mₑ along a, 170 along c and 190 along b, with a harmonic mean of 22.6. Their density-of-states mass, with all bands and valleys, is 19.1 mₑ. At the edge's own wavevector, the next band of its spin lies 0.47 eV lower. Among the states within 0.1 eV of the edge, that vertical distance falls to about 0.32 eV."], "on_the_method": {"known_error": "We have no test on magnets or on bands as narrow as its electrons' and holes', whose masses depend strongly on the functional and the U, and whose real carriers often hop as small polarons."}}, "run_times": {"this_property": ["r²SCAN+U single point with band energies, 4 runs (18 atoms, 5×5×5 k-mesh, spin-polarised): from 75 s (bands at 57 k-points) to 2.3 min (bands at 206 k-points) on 16 vCPUs (Intel Xeon), summing to 6.9 min.", "BoltzTraP2, band interpolation and Boltzmann transport (18 atoms, 12 bands, 223 irreducible k-points): 8 s on 4 vCPUs (AMD EPYC).", "Together these used 1.8 vCPU-hours."]}}